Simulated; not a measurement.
{"formula": "KLaSiSe4", "space_group": "P2_1", "property": "band gap", "method": {"name": "HSE06, without phonons or spin–orbit coupling, but for the values that name the coupling", "program": "dft", "known_error": "In our tests on 150 semiconductors to which it gave 1 to 4 eV, HSE06 missed the measured gap by 0.3 eV on average, and was up to about 1 eV too narrow in ionic ones."}, "notes": ["HSE06's band edges were sought on its k-mesh, at points where the ground state's bands lie at or near their edges, and where its own levels pointed to a narrower gap. So a place that symmetry doesn't fix is usually taken from those bands, and is only rough.", "In our tests on 16 gaps under 4 eV, HSE06 with the coupling was 0.2 eV narrower than measured on average, and it can be 1 eV narrower in an ionic crystal.", "Coordinates of k are in the reciprocal axes of the conventional cell."], "values": {"band_gap_eV": 2.99, "gap_type": "indirect", "valence_top_at": "Γ", "conduction_bottom_at": "near k = (0.44, 0, −0.17)", "least_direct_gap_eV": 3.13, "least_direct_gap_at": "near k = (0.44, 0, −0.17)", "band_gap_with_spin_orbit_eV": 2.94}, "structure": {"cell": {"a": 6.812, "b": 6.967, "c": 8.915, "beta": 107.93}, "sites": [["K", "2a", 0.2325, 0, 0.4342], ["La", "2a", 0.2688, 0.0103, 0.947], ["Si", "2a", 0.2877, 0.4829, 0.1892], ["Se", "2a", 0.0922, 0.4814, 0.3506], ["Se", "2a", 0.099, 0.449, 0.9305], ["Se", "2a", 0.4769, 0.7411, 0.7611], ["Se", "2a", 0.4883, 0.75, 0.2269]], "relaxed_in": "r²SCAN+rVV10", "starting_structure": "a calculated one from the Materials Project"}, "ground_state": {"method": "r²SCAN+rVV10", "program": "dft", "energy_above_hull_meV_per_atom": 0, "band_gap_eV": 2.54, "magnetic_order": "none"}, "notes_on_the_results": {"notes": ["The gap with spin–orbit coupling is HSE06's, less the 0.05 eV that the coupling takes from the gap in r²SCAN on this structure."]}, "run_times": {"this_property": ["HSE06 single point with band energies (14 atoms, 24 k-points, bands at 7 k-points): 59 s on 16 vCPUs (AMD EPYC).", "r²SCAN single point, 2 runs (14 atoms): 18 s (24 k-points) and 44 s (96 k-points) on 4 vCPUs (AMD EPYC).", "r²SCAN single point with band energies, 3 runs (14 atoms, 24 k-points): from 13 s (bands at 37 k-points) to 28 s (bands at 85 k-points) on 16 vCPUs (AMD EPYC), summing to 64 s.", "r²SCAN+SOC single point with band energies (14 atoms, 24 k-points, with a search for the band edges over many further k-points): 2.5 min on 16 vCPUs (AMD EPYC).", "Together these used 77 vCPU-minutes.", "Of these, the runs added for a study of the band edges with spin–orbit coupling (methods run: r²SCAN, r²SCAN+SOC) used 61 vCPU-minutes.", "A calculation may also rest on runs that weren't added for it."]}}